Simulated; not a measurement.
{"property": "core-level binding energies and their shifts (XPS)", "surface": "α-cristobalite SiO₂(101) with 4.9 single silanols per nm²", "species": "What this step leaves on the surface.", "step": "Oxidant's insertion, on α-cristobalite SiO₂(101) with 4.9 single silanols per nm²: first SiMe₂(NMe₂)₂ binds at O–H and loses NMe₂ as HNMe₂; and in this step O₃ enters the grafted atom's bond to Me", "equation": "O–SiMe₂(NMe₂)* + O₃ → O–SiMe(NMe₂)(OOOMe)*", "notation": "A star marks what is bound to the surface. The atoms before a grafted atom count the surface's hydrogens that its ligands have taken, and it may be bonded to more. Me is methyl and NMe₂ is dimethylamido.", "molecules": ["SiMe₂(NMe₂)₂, bis(dimethylamino)dimethylsilane", "O₃, ozone"], "structure_from": "r²SCAN+rVV10 in our DFT code relaxed it, after a search with a learned potential. In that functional the step's energy is -3.09 eV, where a negative one is downhill. That doesn't show that the step occurs, and the product may have lower forms.", "series": ["Core levels after a step on α-cristobalite SiO₂(101) with 4.9 single silanols per nm²: first Si(NMe₂)₂L₂ binds at O–H and loses NMe₂ as HNMe₂; and in this step O₃ enters the grafted atom's bond to L, changing the ligand L", "Core levels after a step on α-cristobalite SiO₂(101) with 4.9 single silanols per nm²: first a precursor of Si binds at O–H and loses NMe₂ as HNMe₂; and in this step O₃ enters the grafted atom's bond to Me, changing the rest of the precursor"], "slab": "The slab was cut from the bulk crystal, with two sheets of tetrahedra. Its lowest layers are held at the bulk's places, and their cut bonds are capped with H. Its top was annealed with the learned potential PET-MAD-S 1.6, and r²SCAN+rVV10 then chose among several forms. Here its cell has 67 O, 33 Si, 27 H, 4 C and N in all, on 1.63 nm², which makes 0.61 of the added species per nm².", "definition": "A binding energy is the energy that takes one electron out of that atom's core shell, with the other electrons relaxed and the nuclei held, as in the main line of an X-ray photoelectron spectrum (XPS). It counts from the clean face's vacuum level, with the substrate's own lines held where they are on the clean face, as spectra are aligned in practice. A measured spectrum counts from the sample's Fermi level, and so lies several eV lower, so it's the distances between the lines here, the substrate's included, that compare with one. A shift is this line less the other, so that a positive one is a higher binding energy. Its initial-state part is the change in the depth of the shell's Kohn–Sham level without a hole, and its final-state part is the rest, which is negative where the hole is better screened. Satellites, multiplets and vibrations are left out.", "method": "Plane-wave PAW DFT in VASP 6.6.1, in r²SCAN, HSE06 and PBEsol, all on that one structure, with a cutoff of 450 eV, real-space projectors, Gaussian smearing of 0.05 eV, the Γ point, and the Coulomb kernel cut off across the vacuum. The PAW files are O, Si_GW, H, C and N_GW. Each energy is the difference of two self-consistent total energies, with and without the hole (ΔSCF). The hole is spherical and has no spin, and the rest of the core is frozen. The runs have no spin. The electron leaves the slab. Our own classical correction turns the thin slab, with a hole in every cell, into a thick solid with one hole. It treats the hole as a charge in a layered dielectric (after Komsa and Pasquarello, Phys. Rev. Lett. 110, 095505, 2013), whose permittivity is the slab's own answer to a field in r²SCAN. With a hole the bands' fillings are held, with few or no empty bands, so VASP's warnings of too few bands and of their order are expected. The energy is minimised until a step gains under 3 meV, or for at most 16 steps (twice, if those still gain over 30), in PBEsol from the ground state's orbitals, and then in each other functional from the last one's. That aims at the state which grows out of the ground state, though where the hole pulls an empty level down, electrons can drift into it. Charges are Bader's, from critic2, and count the hole's own. They're only a rough guide to a shift, since a hole makes its atom's basin swell, and the border between two atoms of one element moves easily. So a species' gain of Bader electrons overstates what the hole draws from the slab, most of all where its atom is bonded to the surface. A bond here is a distance within about 0.4 Å of the sum of two covalent radii. For H that is 0.3 Å, so a line's fragment may be named without an H that bridges to the surface.", "scale": "The calculation gives only differences, so each functional is made to match one measured line of each element, which no shift depends on: Si 2p3/2 at 107.1 eV in SiH4 gas (our estimate from the 107.3 eV that Ozaki et al., 2016 give for Si 2p, which we take for the doublet's centre); O 1s at 539.9 eV in H2O gas (as given by Ozaki et al., 2016); N 1s at 405.52 eV in NH3 gas (as given by Jana and Herbert, 2023); C 1s at 290.84 eV in CH4 gas (as given by Wang and Chong, 2025).", "known_errors": "Our lab check was on OH, water and small molecules on oxides, half of them on TiO₂. r²SCAN missed 14 measured shifts between two lines of one element in one sample by 0.30 eV on average, or 11% of their mean size (HSE06 by 0.31 eV and PBEsol by 0.29 eV), and by 1.1 at most, and had the right sign in 14 of the 14 of 0.2 eV or more. It missed 4 distances between lines of unlike elements by 0.34 eV on average, or 0.16% (HSE06 by 0.26 eV and PBEsol by 0.53 eV), and by 0.5 at most. That met our own marks. It had no case like this one, with such a species on this sort of substrate, so these values' errors may be larger. On the molecules by which we chose the PAW files, r²SCAN's shifts differed on average from those of all-electron PySCF, whose whole core relaxes, by 0.18 eV for Si (7%; 6 molecules; 0.11 eV in the final-state part alone), 0.03 eV for O (2%; 8 molecules; 0.05 eV in the final-state part alone), 0.04 eV for N (1%; 8 molecules; 0.02 eV in the final-state part alone) and 0.05 eV for C (1%; 10 molecules; 0.03 eV in the final-state part alone). In tests on a few insulators and semiconductors, a line moved by 0.03 eV on average and 0.16 at most with the holes twice as far apart, at the same coverage (21 holes, in PBEsol); by 0.03 eV on average and 0.10 at most with a thicker slab (9 holes, in PBEsol); by 0.01 eV on average and 0.08 at most with a finer k-mesh (15 holes, in PBEsol); by 0.03 eV on average and 0.13 at most with a cutoff of 600 eV and exact projectors (9 holes, in r²SCAN). Between our thin slabs of one compound, the distance of the substrate's own lines from each other varies by up to about 0.4 eV (0.7 in SrTiO₃). No shift of a surface species from a free molecule was checked against measurements, and such a one also has the error of the face's vacuum level. The lines are for this coverage, and include the field of the species in the other cells. In three PBEsol tests outside metals, a quarter of the coverage moved a line by 0.14 to 0.37 eV, or 14 to 27% of the species' change to the vacuum level. A line also depends on its structure: bonds 0.02 Å shorter moved one molecule's Hf 4f by 0.22 eV.", "substrate": {"about": "Its own lines are of a hole on one atom near the clean slab's middle, which is only 4 Å under its outermost atoms, moved by their initial-state shifts to the mean of that element's atoms there.", "binding_energy_eV": {"Si 2p3/2": {"r²SCAN": 108.64, "HSE06": 108.69, "PBEsol": 108.4}, "O 1s": {"r²SCAN": 537.97, "HSE06": 537.95, "PBEsol": 537.94}}, "electronic_permittivity_in_the_slab's_middle_in_r²SCAN": 2.2, "change_of_the_vacuum_level_from_the_clean_face's_in_r²SCAN_eV": -0.8}, "lines": [{"line": "Si 2p3/2", "atom": "Si1", "which_is": "Si in C4H12NO3Si, bonded to O, N and C, and to O of the surface", "atoms_like_it_with_itself": 1, "bond_lengths_ang": {"O": [1.69], "N": [1.73], "C": [1.84], "surface O": [1.62]}, "height_over_the_clean_face's_outermost_heavy_atom_ang": 1.5, "binding_energy_eV": {"r²SCAN": 107.85, "HSE06": 107.93, "PBEsol": 107.71}, "shifts": [{"from": "the substrate's own line", "eV": {"r²SCAN": -0.79, "HSE06": -0.76, "PBEsol": -0.69}, "initial-state_part_in_r²SCAN_eV": -0.53, "final-state_part_in_r²SCAN_eV": -0.26}, {"from": "free SiMe2(NMe2)2's Si bonded to 2 N and 2 C", "eV": {"r²SCAN": 1.91, "HSE06": 1.96, "PBEsol": 1.8}, "initial-state_part_in_r²SCAN_eV": 2.3, "final-state_part_in_r²SCAN_eV": -0.39}], "in_r²SCAN": {"bader_charge_without_and_with_the_hole_e": [3.06, 2.87], "species'_gain_of_bader_electrons_with_the_hole": 0.22, "correction_for_the_hole's_images_already_included_eV": 2.23}}, {"line": "O 1s", "atom": "O2", "which_is": "O in C4H12NO3Si, bonded to 2 O", "atoms_like_it_with_itself": 1, "bond_lengths_ang": {"O": [1.4, 1.49]}, "height_over_the_clean_face's_outermost_heavy_atom_ang": 0.9, "doubt": "Its energy was slow to settle, probably as electrons drifted into a level that the hole pulls down. So every functional's value may include some or all of that transfer, and a measured line may be split, or lie higher. ", "binding_energy_eV": {"r²SCAN": 540.97, "HSE06": 541.23, "PBEsol": 541.07}, "shifts": [{"from": "the substrate's own line", "eV": {"r²SCAN": 3.0, "HSE06": 3.28, "PBEsol": 3.13}, "initial-state_part_in_r²SCAN_eV": 3.66, "final-state_part_in_r²SCAN_eV": -0.66}, {"from": "free O3's O bonded to 2 O", "eV": {"r²SCAN": -6.32, "HSE06": -6.29, "PBEsol": -6.18}, "initial-state_part_in_r²SCAN_eV": -3.94, "final-state_part_in_r²SCAN_eV": -2.38}], "in_r²SCAN": {"bader_charge_without_and_with_the_hole_e": [-0.07, 0.0], "species'_gain_of_bader_electrons_with_the_hole": 0.11, "correction_for_the_hole's_images_already_included_eV": 2.22}}, {"line": "N 1s", "atom": "N3", "which_is": "N in C4H12NO3Si, bonded to 2 C and Si", "atoms_like_it_with_itself": 1, "bond_lengths_ang": {"C": [1.46, 1.47], "Si": [1.73]}, "hydrogen_bonds": ["accepted from O, 1.73 Å from the H"], "height_over_the_clean_face's_outermost_heavy_atom_ang": 1.8, "binding_energy_eV": {"r²SCAN": 404.74, "HSE06": 404.81, "PBEsol": 404.89}, "shifts": [{"from": "free SiMe2(NMe2)2's N bonded to 2 C and Si", "eV": {"r²SCAN": 1.09, "HSE06": 1.14, "PBEsol": 1.08}, "initial-state_part_in_r²SCAN_eV": 1.72, "final-state_part_in_r²SCAN_eV": -0.63}], "in_r²SCAN": {"bader_charge_without_and_with_the_hole_e": [-1.54, -1.33], "species'_gain_of_bader_electrons_with_the_hole": 0.12, "correction_for_the_hole's_images_already_included_eV": 2.26}}, {"line": "C 1s", "atom": "C4", "which_is": "C in C4H12NO3Si, bonded to 3 H and N", "atoms_like_it_with_itself": 2, "bond_lengths_ang": {"H": [1.09, 1.09, 1.1], "N": [1.47]}, "height_over_the_clean_face's_outermost_heavy_atom_ang": 1.7, "binding_energy_eV": {"r²SCAN": 291.43, "HSE06": 291.47, "PBEsol": 291.38}, "shifts": [{"from": "free SiMe2(NMe2)2's C bonded to 3 H and N", "eV": {"r²SCAN": 0.4, "HSE06": 0.42, "PBEsol": 0.37}, "initial-state_part_in_r²SCAN_eV": 0.97, "final-state_part_in_r²SCAN_eV": -0.57}], "in_r²SCAN": {"bader_charge_without_and_with_the_hole_e": [0.32, -0.77], "species'_gain_of_bader_electrons_with_the_hole": 0.07, "range_of_the_like_atoms'_initial-state_shifts_from_this_one_eV": [0.0, 0.29], "correction_for_the_hole's_images_already_included_eV": 2.25}}, {"line": "O 1s", "atom": "O5", "which_is": "O in C4H12NO3Si, bonded to O and Si", "atoms_like_it_with_itself": 1, "bond_lengths_ang": {"O": [1.49], "Si": [1.69]}, "hydrogen_bonds": ["accepted from O, 1.86 Å from the H"], "height_over_the_clean_face's_outermost_heavy_atom_ang": 1.3, "doubt": "Its energy was slow to settle, probably as electrons drifted into a level that the hole pulls down. So every functional's value may include some or all of that transfer, and a measured line may be split, or lie higher. ", "binding_energy_eV": {"r²SCAN": 538.74, "HSE06": 538.91, "PBEsol": 538.72}, "shifts": [{"from": "the substrate's own line", "eV": {"r²SCAN": 0.77, "HSE06": 0.96, "PBEsol": 0.78}, "initial-state_part_in_r²SCAN_eV": 1.63, "final-state_part_in_r²SCAN_eV": -0.86}, {"from": "free O3's O bonded to O", "eV": {"r²SCAN": -3.01, "HSE06": -2.84, "PBEsol": -3.05}, "initial-state_part_in_r²SCAN_eV": -0.95, "final-state_part_in_r²SCAN_eV": -2.06}], "in_r²SCAN": {"bader_charge_without_and_with_the_hole_e": [-0.86, -0.52], "species'_gain_of_bader_electrons_with_the_hole": 0.1, "correction_for_the_hole's_images_already_included_eV": 2.21}}, {"line": "O 1s", "atom": "O6", "which_is": "O in C4H12NO3Si, bonded to O and C", "atoms_like_it_with_itself": 1, "bond_lengths_ang": {"O": [1.4], "C": [1.43]}, "height_over_the_clean_face's_outermost_heavy_atom_ang": 1.9, "doubt": "Its energy was slow to settle, probably as electrons drifted into a level that the hole pulls down. So every functional's value may include some or all of that transfer, and a measured line may be split, or lie higher. ", "binding_energy_eV": {"r²SCAN": 540.1, "HSE06": 540.22, "PBEsol": 540.16}, "shifts": [{"from": "the substrate's own line", "eV": {"r²SCAN": 2.13, "HSE06": 2.27, "PBEsol": 2.22}, "initial-state_part_in_r²SCAN_eV": 2.41, "final-state_part_in_r²SCAN_eV": -0.28}, {"from": "free O3's O bonded to O", "eV": {"r²SCAN": -1.64, "HSE06": -1.53, "PBEsol": -1.61}, "initial-state_part_in_r²SCAN_eV": -0.17, "final-state_part_in_r²SCAN_eV": -1.47}], "in_r²SCAN": {"bader_charge_without_and_with_the_hole_e": [-0.52, -0.29], "species'_gain_of_bader_electrons_with_the_hole": 0.08, "correction_for_the_hole's_images_already_included_eV": 2.23}}, {"line": "C 1s", "atom": "C7", "which_is": "C in C4H12NO3Si, bonded to 3 H and O", "atoms_like_it_with_itself": 1, "bond_lengths_ang": {"H": [1.09, 1.09, 1.09], "O": [1.43]}, "height_over_the_clean_face's_outermost_heavy_atom_ang": 1.9, "binding_energy_eV": {"r²SCAN": 292.39, "HSE06": 292.43, "PBEsol": 292.3}, "shifts": [{"from": "free SiMe2(NMe2)2's C bonded to 3 H and Si", "eV": {"r²SCAN": 2.81, "HSE06": 2.84, "PBEsol": 2.67}, "initial-state_part_in_r²SCAN_eV": 3.0, "final-state_part_in_r²SCAN_eV": -0.19}], "in_r²SCAN": {"bader_charge_without_and_with_the_hole_e": [0.46, -0.61], "species'_gain_of_bader_electrons_with_the_hole": 0.05, "correction_for_the_hole's_images_already_included_eV": 2.25}}, {"line": "C 1s", "atom": "C8", "which_is": "C in C4H12NO3Si, bonded to 3 H and Si", "atoms_like_it_with_itself": 1, "bond_lengths_ang": {"H": [1.09, 1.09, 1.09], "Si": [1.84]}, "height_over_the_clean_face's_outermost_heavy_atom_ang": 2.8, "binding_energy_eV": {"r²SCAN": 290.37, "HSE06": 290.42, "PBEsol": 290.39}, "shifts": [{"from": "free SiMe2(NMe2)2's C bonded to 3 H and Si", "eV": {"r²SCAN": 0.8, "HSE06": 0.82, "PBEsol": 0.76}, "initial-state_part_in_r²SCAN_eV": 1.19, "final-state_part_in_r²SCAN_eV": -0.39}], "in_r²SCAN": {"bader_charge_without_and_with_the_hole_e": [-0.77, -1.42], "species'_gain_of_bader_electrons_with_the_hole": 0.09, "correction_for_the_hole's_images_already_included_eV": 2.33}}, {"line": "O 1s", "atom": "O9", "which_is": "surface O bonded to Si, and to Si of the species", "atoms_like_it_with_itself": 1, "bond_lengths_ang": {"Si": [1.62], "species Si": [1.62]}, "height_over_the_clean_face's_outermost_heavy_atom_ang": 0.1, "binding_energy_eV": {"r²SCAN": 538.04, "HSE06": 538.01, "PBEsol": 538.02}, "shifts": [{"from": "the substrate's own line", "eV": {"r²SCAN": 0.06, "HSE06": 0.06, "PBEsol": 0.08}, "initial-state_part_in_r²SCAN_eV": 0.1, "final-state_part_in_r²SCAN_eV": -0.04}], "in_r²SCAN": {"bader_charge_without_and_with_the_hole_e": [-1.62, -0.9], "correction_for_the_hole's_images_already_included_eV": 2.12}}], "agreement_of_the_functionals": {"shifts_whose_sign_they_agree_on": 12, "shifts_whose_sign_they_disagree_on": 0, "other_shifts_within_0.1_eV_of_zero_in_one_or_more": 1, "their_mean_span": "0.13 eV, or 7% of the shifts' mean size"}, "clean_face's_top_atoms'_binding_energies_in_r²SCAN_eV": ["O bonded to H and Si, 0.3 Å deep: 538.52", "Si bonded to 4 O, 1.4 Å deep: 108.74", "O bonded to 2 Si, 1.3 Å deep: 538.13", "Si bonded to 4 O, 1.8 Å deep: 108.64", "O bonded to 2 Si, 1.9 Å deep: 538.04", "Si bonded to 4 O, 2.3 Å deep: 108.73", "O bonded to 2 Si, 2.9 Å deep: 537.98", "Si bonded to 4 O, 2.9 Å deep: 108.63"], "structure": {"about": "In Å, with z along the outward normal. The atoms with lines are numbered, and the rest of the species and the slab's nearest atoms follow.", "cell_ang": [[12.857, 0.0, 0.0], [-2.052, 12.692, 0.0], [0.0, 0.0, 22.0]], "atoms": ["Si1 0.00 0.00 0.00", "O2 0.21 2.40 -0.63", "N3 -1.30 -1.09 0.31", "C4 -1.03 -2.53 0.23", "O5 -0.86 1.44 -0.21", "O6 0.53 3.21 0.46", "C7 -0.34 4.34 0.43", "C8 1.26 0.16 1.33", "O9 0.71 -0.45 -1.39", "H -0.05 4.92 1.30", "H -0.18 4.92 -0.49", "H -1.38 4.03 0.51", "H 1.99 0.93 1.07", "H 1.80 -0.78 1.45", "H 0.81 0.43 2.28", "C -2.24 -0.76 1.38", "H -2.41 0.31 1.42", "H -1.87 -1.10 2.36", "H -3.20 -1.25 1.19", "H -0.34 -2.75 -0.58", "H -1.97 -3.07 0.03", "H -0.62 -2.92 1.17", "Si 0.96 0.17 -2.86", "H -2.31 -0.95 -1.09", "H -2.40 2.12 -0.99", "O 1.08 -4.16 -1.75", "O -0.36 1.02 -3.26", "O 2.24 1.15 -2.80", "O 1.15 -1.01 -3.94", "O -3.03 -0.90 -1.78", "O 0.52 -8.39 -2.81", "H 2.00 -3.98 -1.49", "O -3.10 2.67 -1.39", "O -2.07 -2.91 -3.29", "O 4.78 -7.18 -1.81", "O 3.04 -8.27 -3.53", "Si 1.57 -7.65 -3.79", "O 1.70 -6.07 -3.46", "Si 0.85 -4.72 -3.25"]}, "run_times": ["the ground state of a slab in VASP, in PBEsol and then r²SCAN and then HSE06, with its answer to a field (132 atoms): 925 s on 16 vCPUs (Intel Xeon).", "a core hole of a slab in VASP, in PBEsol and then r²SCAN and then HSE06, 9 runs (132 atoms): 615 to 1,517 s each on 16 vCPUs (AMD EPYC, Intel Xeon)."]}